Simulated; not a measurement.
{"formula": "SrCa2P2", "space_group": "P-3m1", "property": "band gap under pressure", "method": {"name": "r²SCAN+rVV10, from cells of slightly less and more volume with the shape and atoms relaxed, at 0 K", "program": "dft", "known_error": "In our tests of r²SCAN on nine mostly stiff crystals without moments, the gap's dE/d ln V was on average 1.0 eV from the measured one and its dE/dP 7 meV per GPa, though a soft crystal's error per GPa can be many times that."}, "notes": ["The remaining notes are on the crystal's structure and ground state.", "The gap in r²SCAN+rVV10 is typically 20 to 30% too narrow, by our tests."], "caution": "Some of these results are doubtful; see the notes after them.", "values": {"gap_slope_with_pressure_meV_per_GPa": -32.4, "gap_slope_with_log_volume_eV": 1.41, "least_direct_gap_slope_with_log_volume_eV": 0.24, "hydrostatic_bulk_modulus_GPa": 43.7}, "structure": {"cell": {"a": 4.689, "c": 7.435}, "sites": [["Sr", "1a", 0, 0, 0], ["Ca", "2d", "1/3", "2/3", 0.3532], ["P", "2d", "1/3", "2/3", 0.7555]], "relaxed_in": "r²SCAN+rVV10", "starting_structure": "a calculated one from the Alexandria database"}, "ground_state": {"method": "r²SCAN+rVV10", "program": "dft", "energy_above_hull_meV_per_atom": 0, "band_gap_eV": 1.93, "magnetic_order": "none"}, "notes_on_the_results": {"notes": ["With 2% less and more volume (steps of 0.02 in ln V), and the shape and atoms relaxed, the pressure changes by +0.90 and −0.84 GPa, which is a bulk modulus of 43.7 GPa. Each 1% of volume changes a by 0.22% and c by 0.56%.", "The r²SCAN+rVV10 gap changes by −29 meV when squeezed and by +27 meV when stretched, so dE/d ln V is 1.41 eV and dE/dP is −32.4 meV per GPa.", "The least direct gap changes by −5 meV when squeezed and by +4 meV when stretched, so its dE/d ln V is 0.24 eV and its dE/dP is −5.5 meV per GPa.", "A slope of under 1 eV in the volume is within the method's error, so even its sign is unsure."]}, "run_times": {"this_property": ["r²SCAN+rVV10 relaxation in a fixed cell, 7 runs (5 atoms, 320 k-points): from 10 s (1 step) to 16 s (4 steps) on 4 vCPUs (AMD EPYC), summing to 96 s.", "r²SCAN+rVV10 single point with band energies, 3 runs (5 atoms, 75 k-points, bands at 24 k-points): 4 to 11 s each on 4 vCPUs (AMD EPYC), summing to 24 s.", "Together these used 8.0 vCPU-minutes."]}}